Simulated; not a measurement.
{"material": "amorphous Al₂O₃ on monolayer MoSe₂", "family": "amorphous insulators on monolayer channels", "design": {"channel": "MoSe2", "host": "Al", "guest": null, "share": 0.5, "nitrogen": 0}, "what": "one periodic stack of amorphous Al₂O₃ and monolayer MoSe₂, with two interfaces", "formula": "Al58Mo12H8O91Se24", "method": "A stack is periodic, with one perfect trigonal prismatic sheet of 12 formula units between the two faces of a film of the insulator. The film was melted and quenched alone by the learned potential PET-MAD, with every mass set to 25 u, and four hydrogens on each face, which extra anions balance (two H₂O in an oxide). Restraints kept it within 21 Å, the anions apart, and each hydrogen on an anion near its face. That potential, with D3's dispersion, laid the sheet on the film and set the stack's height. Then r²SCAN+rVV10 relaxed its atoms for up to about eight steps at Γ, and r²SCAN at one other k-point lined up the sheet and the film's middle by the potentials at their atoms. The insulator's edges are medians over 6 cells of the glass alone, which PET-MAD quenched and r²SCAN relaxed. They are from PBE0 with 1/ε∞ of exact exchange, in one snapshot of PET-MAD's zero-point and 300 K vibrations. The sheet is cut from the 2H crystal, as r²SCAN+rVV10 relaxes that. Its edges are the free sheet's in HSE06, each moved as spin–orbit coupling moves r²SCAN's. The code is our DFT code, but for the crystal, the spin–orbit shifts and the glass's ε∞, which are VASP's.", "check_against_measurements": {"summary": "This method failed its check, against 20 barriers for holes by photoemission on MoS₂ and WS₂ of one or more layers. A change of insulator was 1.31 eV off (root mean square), where 0.5 was allowed and predicting no change gives 1.28. The values were 1.0 eV off, and the worst, one each of TiO₂ and ZnO, 2.5 eV. Three changes of channel on silica were 0.95 eV off, against 0.57. Six conduction edges by internal photoemission were from 0.4 eV too low to 1.4 eV too high. These figures are from before hydrogen was tethered to the anions in the melt. The channel's gap, which the barrier for electrons subtracts, is unchecked, as are the density, the permittivity and the bonds.", "properties": {}}, "caveats": ["The barriers rest on the dipoles of the film's faces, which the potential and the assumed amount of hydrogen set, and the standard errors leave that out. The potential feels no long-range field, and nothing keeps a film unpolarised. So a stack's barriers are for the film's middle, between faces whose own can differ by 2 eV. An insulator that is grown on a sheet may meet it quite differently, and its screening of the sheet's gap isn't included.", "A stack has a gap if r²SCAN gives it over 0.3 eV at its one k-point. The others are averaged in, and the mean is unsound if they are the majority.", "By our own rule, a cell is partly crystallised if its cations' strongest Bragg peak is over half a perfect crystal's. Glassy ones have 0.15 to 0.4 of it, and some lie between.", "The hybrid's gaps of these glasses can miss those of real films by about 2 eV either way. Silica's is 9.9 eV against a measured 8.9 (Afanas'ev and Stesmans, 2000).", "The quick quench leaves defects in some films, such as molecules of water, or silicon with under four anions."], "this_stack": {"electron_barrier_ev": 2.157, "hole_barrier_ev": 3.294, "r2scan_gap_at_one_k_point_ev": 1.994}, "mean_of_all_stacks": {"electron_barrier_ev": 1.674, "hole_barrier_ev": 3.777, "percent_with_a_gap": 100.0}, "partly_crystallised": false, "strongest_bragg_peak_of_the_cations": 0.326, "closest_pair_across_without_hydrogen": {"atoms": "Se–O", "angstrom": 3.0}, "hydrogens_on_no_anion": 0, "quench_ps": 14.4, "structure_from_learned_potential": {"lattice_angstrom": [[11.46, 0.0, 0.0], [-5.73, 9.924, 0.0], [0.0, 0.0, 24.922]], "sites_fractional": [["Mo", 0.1609, 0.6347, 0.0597], ["Se", 0.8224, 0.2976, 0.9944], ["Se", 0.8266, 0.3013, 0.1267], ["Mo", 0.3261, 0.9674, 0.0606], ["Se", 0.9924, 0.6366, 0.9951], ["Se", 0.9916, 0.6342, 0.1249], ["Mo", 0.1597, 0.1344, 0.06], ["Se", 0.8255, 0.8017, 0.9938], ["Se", 0.8248, 0.8015, 0.127], ["Mo", 0.329, 0.4672, 0.0592], ["Se", 0.9921, 0.1332, 0.9934], ["Se", 0.9927, 0.1348, 0.1263], ["Mo", 0.4924, 0.8006, 0.0604], ["Se", 0.16, 0.4671, 0.9933], ["Se", 0.1611, 0.4647, 0.1235], ["Mo", 0.4922, 0.2997, 0.0602], ["Se", 0.1597, 0.9675, 0.9939], ["Se", 0.1595, 0.9685, 0.127], ["Mo", 0.659, 0.6345, 0.0603], ["Se", 0.3269, 0.2998, 0.9931], ["Se", 0.3263, 0.3006, 0.1264], ["Mo", 0.8254, 0.9677, 0.0605], ["Se", 0.494, 0.6353, 0.9932], ["Se", 0.4926, 0.6342, 0.1267], ["Mo", 0.6574, 0.1327, 0.0613], ["Se", 0.3265, 0.8013, 0.9937], ["Se", 0.3256, 0.8001, 0.1268], ["Mo", 0.8237, 0.4659, 0.06], ["Se", 0.4925, 0.1333, 0.9941], ["Se", 0.4909, 0.1332, 0.1275], ["Mo", 0.992, 0.8036, 0.0606], ["Se", 0.6585, 0.4673, 0.9935], ["Se", 0.6585, 0.4672, 0.1265], ["Mo", 0.9912, 0.2989, 0.0592], ["Se", 0.6589, 0.9677, 0.9942], ["Se", 0.6582, 0.9663, 0.1275], ["Al", 0.1012, 0.2084, 0.7096], ["O", 0.376, 0.6055, 0.459], ["Al", 0.7493, 0.5075, 0.7892], ["Al", 0.6049, 0.1967, 0.8147], ["O", 0.1059, 0.0359, 0.5512], ["O", 0.9749, 0.3742, 0.7887], ["O", 0.7053, 0.6903, 0.6563], ["Al", 0.2724, 0.725, 0.6828], ["O", 0.624, 0.3557, 0.4066], ["O", 0.4784, 0.9004, 0.7995], ["O", 0.9897, 0.9127, 0.4739], ["Al", 0.9537, 0.6193, 0.4184], ["O", 0.8523, 0.121, 0.6095], ["Al", 0.1448, 0.0062, 0.8057], ["O", 0.6677, 0.9762, 0.2925], ["O", 0.4994, 0.199, 0.673], ["O", 0.3456, 0.6247, 0.6609], ["Al", 0.9586, 0.4423, 0.5112], ["O", 0.5281, 0.0149, 0.5962], ["Al", 0.7036, 0.643, 0.3306], ["O", 0.9691, 0.9055, 0.83], ["O", 0.0385, 0.5757, 0.4634], ["O", 0.5486, 0.1808, 0.503], ["Al", 0.5097, 0.3968, 0.3698], ["O", 0.0404, 0.2232, 0.5494], ["O", 0.2217, 0.0571, 0.4269], ["Al", 0.3757, 0.6174, 0.5912], ["Al", 0.9305, 0.8326, 0.4108], ["O", 0.7249, 0.3685, 0.8306], ["Al", 0.4826, 0.0167, 0.522], ["O", 0.0453, 0.7503, 0.5521], ["O", 0.6946, 0.2067, 0.7547], ["O", 0.4817, 0.7566, 0.3683], ["O", 0.9788, 0.7365, 0.2493], ["O", 0.1161, 0.5815, 0.2234], ["O", 0.8065, 0.0571, 0.799], ["O", 0.1068, 0.1273, 0.6475], ["Al", 0.9078, 0.2901, 0.636], ["Al", 0.2171, 0.8104, 0.5654], ["O", 0.5191, 0.6733, 0.737], ["O", 0.3974, 0.7643, 0.2675], ["O", 0.4267, 0.4083, 0.69], ["O", 0.328, 0.4494, 0.5726], ["Al", 0.4632, 0.8784, 0.4096], ["Al", 0.4241, 0.0285, 0.6464], ["Al", 0.4701, 0.6153, 0.4006], ["O", 0.2128, 0.481, 0.2962], ["Al", 0.4266, 0.3704, 0.5442], ["O", 0.7938, 0.0189, 0.5005], ["O", 0.237, 0.1086, 0.8572], ["Al", 0.6805, 0.0288, 0.6311], ["O", 0.8939, 0.298, 0.4671], ["O", 0.379, 0.4447, 0.373], ["Al", 0.0773, 0.4492, 0.7347], ["O", 0.6495, 0.9981, 0.4009], ["O", 0.8927, 0.2057, 0.3636], ["Al", 0.635, 0.709, 0.7925], ["Al", 0.1417, 0.0962, 0.4804], ["O", 0.4026, 0.2219, 0.3457], ["O", 0.8861, 0.4636, 0.3795], ["Al", 0.4796, 0.7418, 0.5046], ["O", 0.1878, 0.8835, 0.7811], ["Al", 0.7413, 0.5188, 0.5636], ["Al", 0.0584, 0.7112, 0.7597], ["Al", 0.7025, 0.7614, 0.5903], ["Al", 0.7956, 0.1358, 0.7391], ["O", 0.8416, 0.4356, 0.2753], ["Al", 0.975, 0.0738, 0.592], ["O", 0.9516, 0.2166, 0.7029], ["O", 0.641, 0.8566, 0.6258], ["O", 0.075, 0.7944, 0.4005], ["O", 0.3338, 0.7228, 0.5527], ["Al", 0.9802, 0.1191, 0.3828], ["O", 0.8616, 0.945, 0.3939], ["O", 0.8797, 0.7379, 0.3442], ["Al", 0.0557, 0.8046, 0.3212], ["Al", 0.0008, 0.5611, 0.6241], ["Al", 0.2389, 0.6381, 0.2814], ["Al", 0.8906, 0.9668, 0.7846], ["O", 0.6113, 0.5878, 0.3966], ["O", 0.6335, 0.7578, 0.4627], ["O", 0.3578, 0.2352, 0.5945], ["O", 0.6445, 0.4673, 0.3183], ["O", 0.9715, 0.4492, 0.8971], ["Al", 0.9595, 0.8377, 0.5383], ["O", 0.6495, 0.8147, 0.8447], ["Al", 0.8026, 0.6198, 0.6792], ["O", 0.8778, 0.8952, 0.5858], ["O", 0.2782, 0.2753, 0.4991], ["Al", 0.2056, 0.5863, 0.4515], ["O", 0.5803, 0.4314, 0.5934], ["Al", 0.249, 0.9046, 0.4342], ["O", 0.6627, 0.5818, 0.8083], ["O", 0.7886, 0.4404, 0.5129], ["O", 0.131, 0.9754, 0.322], ["Al", 0.466, 0.1068, 0.3348], ["Al", 0.9554, 0.3617, 0.4013], ["Al", 0.2144, 0.3932, 0.3504], ["O", 0.9311, 0.5933, 0.8046], ["O", 0.737, 0.2252, 0.6521], ["O", 0.7647, 0.6778, 0.539], ["O", 0.5161, 0.9033, 0.4829], ["O", 0.4426, 0.1192, 0.7905], ["O", 0.1105, 0.6798, 0.3102], ["O", 0.9569, 0.7141, 0.7099], ["O", 0.5352, 0.6787, 0.5585], ["O", 0.2822, 0.7605, 0.4287], ["Al", 0.631, 0.9497, 0.8288], ["O", 0.1658, 0.7008, 0.628], ["O", 0.3712, 0.9027, 0.6992], ["O", 0.1654, 0.6405, 0.7392], ["Al", 0.195, 0.3587, 0.5268], ["O", 0.0665, 0.0797, 0.7605], ["O", 0.1398, 0.2102, 0.3508], ["Al", 0.6782, 0.6253, 0.4694], ["Al", 0.3805, 0.522, 0.7078], ["O", 0.5635, 0.4505, 0.4933], ["O", 0.8372, 0.664, 0.4424], ["O", 0.6509, 0.2043, 0.3334], ["O", 0.4062, 0.0254, 0.2752], ["O", 0.6839, 0.9897, 0.7025], ["Al", 0.4729, 0.3295, 0.6452], ["Al", 0.9268, 0.1749, 0.4943], ["Al", 0.6328, 0.3373, 0.476], ["O", 0.0426, 0.1663, 0.4489], ["O", 0.3007, 0.929, 0.5086], ["O", 0.202, 0.3957, 0.7249], ["Al", 0.7272, 0.9306, 0.4423], ["O", 0.7729, 0.8298, 0.7479], ["O", 0.4037, 0.9912, 0.3906], ["O", 0.1386, 0.4656, 0.5064], ["Al", 0.668, 0.2846, 0.6991], ["O", 0.2688, 0.9683, 0.6138], ["O", 0.6264, 0.706, 0.2927], ["O", 0.6414, 0.0997, 0.8637], ["Al", 0.2282, 0.1168, 0.3589], ["O", 0.7187, 0.456, 0.7183], ["Al", 0.3757, 0.9515, 0.7712], ["Al", 0.717, 0.0923, 0.3418], ["O", 0.1327, 0.4471, 0.3989], ["O", 0.8456, 0.5594, 0.6211], ["Al", 0.5513, 0.8049, 0.2981], ["Al", 0.9113, 0.4389, 0.8338], ["Al", 0.2133, 0.0853, 0.6055], ["O", 0.9584, 0.4175, 0.5813], ["Al", 0.9891, 0.5893, 0.2594], ["Al", 0.6596, 0.811, 0.6935], ["O", 0.992, 0.4478, 0.6757], ["Al", 0.7282, 0.3824, 0.3439], ["H", 0.4112, 0.9451, 0.2673], ["H", 0.1122, 0.5085, 0.2026], ["H", 0.9121, 0.7529, 0.2333], ["H", 0.7853, 0.3805, 0.2463], ["H", 0.9236, 0.8266, 0.8522], ["H", 0.1908, 0.1339, 0.8827], ["H", 0.9616, 0.5093, 0.921], ["H", 0.7143, 0.1519, 0.8884]]}, "structure_after_r2scan": {"lattice_angstrom": [[11.46, 0.0, 0.0], [-5.73, 9.924, 0.0], [0.0, 0.0, 24.922]], "sites_fractional": [["Mo", 0.1182, 0.5793, 0.0625], ["Se", 0.7807, 0.2426, 0.9967], ["Se", 0.7828, 0.2444, 0.1297], ["Mo", 0.2835, 0.9125, 0.062], ["Se", 0.9498, 0.5809, 0.9976], ["Se", 0.9487, 0.5785, 0.1285], ["Mo", 0.1169, 0.0794, 0.0622], ["Se", 0.7832, 0.746, 0.996], ["Se", 0.7831, 0.7464, 0.1299], ["Mo", 0.2855, 0.4121, 0.0625], ["Se", 0.9494, 0.0785, 0.9954], ["Se", 0.9501, 0.0787, 0.1292], ["Mo", 0.4508, 0.7455, 0.0622], ["Se", 0.1183, 0.4118, 0.996], ["Se", 0.1175, 0.4099, 0.1277], ["Mo", 0.4501, 0.2446, 0.0626], ["Se", 0.1163, 0.9125, 0.9955], ["Se", 0.1182, 0.9142, 0.1292], ["Mo", 0.6173, 0.5788, 0.0628], ["Se", 0.2843, 0.2456, 0.9957], ["Se", 0.2839, 0.2449, 0.1293], ["Mo", 0.783, 0.9123, 0.0627], ["Se", 0.4515, 0.5789, 0.9956], ["Se", 0.4507, 0.5793, 0.1295], ["Mo", 0.6151, 0.0772, 0.0632], ["Se", 0.2838, 0.7453, 0.9953], ["Se", 0.2855, 0.7474, 0.1284], ["Mo", 0.7815, 0.4105, 0.0628], ["Se", 0.4505, 0.0786, 0.9956], ["Se", 0.4487, 0.0776, 0.1297], ["Mo", 0.9499, 0.7479, 0.063], ["Se", 0.6166, 0.4118, 0.9958], ["Se", 0.6159, 0.4111, 0.1297], ["Mo", 0.9493, 0.2443, 0.0623], ["Se", 0.6168, 0.9125, 0.9958], ["Se", 0.6158, 0.9109, 0.1299], ["Al", 0.1135, 0.2222, 0.7093], ["O", 0.3869, 0.6202, 0.4584], ["Al", 0.7597, 0.5219, 0.7889], ["Al", 0.6081, 0.2069, 0.8136], ["O", 0.1168, 0.0504, 0.5506], ["O", 0.9767, 0.3815, 0.7853], ["O", 0.7174, 0.7052, 0.6561], ["Al", 0.2811, 0.7376, 0.6827], ["O", 0.6349, 0.37, 0.4059], ["O", 0.4896, 0.9182, 0.8], ["O", 0.0011, 0.9266, 0.4731], ["Al", 0.9633, 0.6331, 0.4173], ["O", 0.8625, 0.1343, 0.6084], ["Al", 0.1555, 0.019, 0.8064], ["O", 0.6767, 0.9889, 0.2919], ["O", 0.5102, 0.2134, 0.6719], ["O", 0.3558, 0.6386, 0.6606], ["Al", 0.9686, 0.4571, 0.5102], ["O", 0.5391, 0.0289, 0.596], ["Al", 0.7133, 0.6561, 0.3294], ["O", 0.9794, 0.9201, 0.83], ["O", 0.0482, 0.5885, 0.4617], ["O", 0.5593, 0.1954, 0.5031], ["Al", 0.5199, 0.4101, 0.3692], ["O", 0.0516, 0.2381, 0.5487], ["O", 0.2318, 0.0707, 0.4259], ["Al", 0.3869, 0.632, 0.5908], ["Al", 0.9419, 0.847, 0.41], ["O", 0.7272, 0.379, 0.8287], ["Al", 0.4927, 0.0306, 0.5216], ["O", 0.0558, 0.7639, 0.5512], ["O", 0.6994, 0.2158, 0.7542], ["O", 0.4905, 0.7697, 0.3673], ["O", 0.9862, 0.7461, 0.2478], ["O", 0.1239, 0.5844, 0.2231], ["O", 0.8187, 0.0729, 0.7986], ["O", 0.1181, 0.1411, 0.647], ["Al", 0.9192, 0.3034, 0.6348], ["Al", 0.2276, 0.8241, 0.5647], ["O", 0.5302, 0.688, 0.7368], ["O", 0.4068, 0.7775, 0.2658], ["O", 0.4375, 0.4227, 0.6891], ["O", 0.3396, 0.4645, 0.5716], ["Al", 0.4731, 0.8917, 0.409], ["Al", 0.4348, 0.0422, 0.6462], ["Al", 0.4814, 0.6299, 0.4001], ["O", 0.2268, 0.495, 0.2956], ["Al", 0.4374, 0.3846, 0.5431], ["O", 0.8052, 0.0334, 0.4994], ["O", 0.2461, 0.1148, 0.8595], ["Al", 0.6919, 0.0431, 0.6311], ["O", 0.9045, 0.3124, 0.4662], ["O", 0.3898, 0.4582, 0.3732], ["Al", 0.0867, 0.4608, 0.7339], ["O", 0.6598, 0.0112, 0.3999], ["O", 0.9031, 0.2195, 0.3628], ["Al", 0.6466, 0.7254, 0.7925], ["Al", 0.1524, 0.11, 0.4797], ["O", 0.413, 0.2352, 0.3451], ["O", 0.8963, 0.4775, 0.3783], ["Al", 0.4899, 0.7565, 0.5042], ["O", 0.1958, 0.8934, 0.782], ["Al", 0.7537, 0.5344, 0.5634], ["Al", 0.0669, 0.721, 0.7613], ["Al", 0.7135, 0.7758, 0.5901], ["Al", 0.8089, 0.1536, 0.739], ["O", 0.8503, 0.4468, 0.2744], ["Al", 0.9858, 0.0879, 0.5912], ["O", 0.964, 0.23, 0.7017], ["O", 0.6518, 0.8707, 0.6258], ["O", 0.0852, 0.8075, 0.3995], ["O", 0.3454, 0.7383, 0.5526], ["Al", 0.9915, 0.1334, 0.382], ["O", 0.8734, 0.9593, 0.3931], ["O", 0.8892, 0.7502, 0.3432], ["Al", 0.0643, 0.8162, 0.3195], ["Al", 0.0117, 0.5741, 0.623], ["Al", 0.2486, 0.6502, 0.2801], ["Al", 0.9026, 0.9826, 0.7846], ["O", 0.6225, 0.6025, 0.3955], ["O", 0.6439, 0.7719, 0.4618], ["O", 0.3683, 0.2498, 0.5938], ["O", 0.654, 0.4803, 0.3174], ["O", 0.9478, 0.4116, 0.896], ["Al", 0.9706, 0.8521, 0.5376], ["O", 0.6603, 0.8311, 0.8444], ["Al", 0.8131, 0.6333, 0.6792], ["O", 0.8887, 0.9092, 0.5851], ["O", 0.2883, 0.2892, 0.4985], ["Al", 0.2162, 0.6001, 0.4505], ["O", 0.5917, 0.4461, 0.5924], ["Al", 0.2587, 0.9178, 0.4333], ["O", 0.6757, 0.5989, 0.8076], ["O", 0.7988, 0.4556, 0.5121], ["O", 0.141, 0.9876, 0.3211], ["Al", 0.4769, 0.1207, 0.3342], ["Al", 0.9657, 0.376, 0.4004], ["Al", 0.2258, 0.4066, 0.35], ["O", 0.9409, 0.6007, 0.8064], ["O", 0.7495, 0.2396, 0.6526], ["O", 0.7754, 0.692, 0.5384], ["O", 0.5264, 0.9178, 0.4823], ["O", 0.446, 0.1314, 0.7889], ["O", 0.12, 0.6923, 0.3078], ["O", 0.9639, 0.7247, 0.7124], ["O", 0.5467, 0.6944, 0.5579], ["O", 0.2924, 0.7742, 0.4283], ["Al", 0.6433, 0.9672, 0.8286], ["O", 0.1758, 0.7147, 0.6276], ["O", 0.3803, 0.9156, 0.6989], ["O", 0.1745, 0.6522, 0.7393], ["Al", 0.2061, 0.3737, 0.526], ["O", 0.0791, 0.0939, 0.7606], ["O", 0.1507, 0.2238, 0.35], ["Al", 0.689, 0.6396, 0.4686], ["Al", 0.3918, 0.5365, 0.7076], ["O", 0.5728, 0.4651, 0.4921], ["O", 0.8478, 0.6785, 0.4415], ["O", 0.6612, 0.2175, 0.3331], ["O", 0.4183, 0.0406, 0.2743], ["O", 0.6976, 0.0056, 0.7023], ["Al", 0.4841, 0.3443, 0.6442], ["Al", 0.9378, 0.1897, 0.4937], ["Al", 0.6426, 0.3516, 0.4754], ["O", 0.053, 0.1805, 0.4482], ["O", 0.3112, 0.9434, 0.508], ["O", 0.2135, 0.4099, 0.725], ["Al", 0.7381, 0.9446, 0.4414], ["O", 0.7842, 0.8459, 0.7478], ["O", 0.4138, 0.0044, 0.3896], ["O", 0.1494, 0.4805, 0.5059], ["Al", 0.6779, 0.2978, 0.699], ["O", 0.2798, 0.9826, 0.6133], ["O", 0.635, 0.7187, 0.2919], ["O", 0.6543, 0.1173, 0.8629], ["Al", 0.2384, 0.1296, 0.3577], ["O", 0.7293, 0.4693, 0.7178], ["Al", 0.3831, 0.9636, 0.7711], ["Al", 0.7276, 0.106, 0.3409], ["O", 0.1432, 0.4605, 0.398], ["O", 0.8576, 0.5745, 0.621], ["Al", 0.5598, 0.8176, 0.297], ["Al", 0.9107, 0.4393, 0.8327], ["Al", 0.2243, 0.0995, 0.605], ["O", 0.9666, 0.4305, 0.58], ["Al", 0.9979, 0.5996, 0.2568], ["Al", 0.6716, 0.8269, 0.6934], ["O", 0.006, 0.4613, 0.674], ["Al", 0.7381, 0.3957, 0.3429], ["H", 0.4229, 0.9604, 0.2658], ["H", 0.115, 0.5037, 0.2067], ["H", 0.9198, 0.7621, 0.2311], ["H", 0.7941, 0.3907, 0.2455], ["H", 0.9349, 0.8469, 0.855], ["H", 0.2038, 0.1442, 0.8851], ["H", 0.9192, 0.4474, 0.9246], ["H", 0.7316, 0.1762, 0.8849]]}, "definitions": "The barrier for holes is the channel's valence edge less the insulator's, and that for electrons is the insulator's conduction edge less the channel's. By our own rule, the glass's valence edge passes over one filled level for every 20 anions, which in oxides usually puts it 0.2 to 0.7 eV under the highest, and with nitrogen can put it further. Its conduction edge passes over up to as many empty levels that are spread over fewer than ten atoms.", "run_times": ["r²SCAN and HSE06 on the channel in our DFT code, 2 runs (3 to 12 atoms): 10 to 58 s each on 16 vCPUs (AMD EPYC).", "melt, quench and vibrations of the glass with PET-MAD, 6 runs (125 atoms): 1,840 to 2,189 s each on 4 vCPUs (Intel Xeon).", "r²SCAN relaxation of the glass in our DFT code, 6 runs (125 atoms): 111 to 282 s each on 16 vCPUs (AMD EPYC, Intel Xeon).", "levels of the glass in our DFT code, once with HSE06 and twice with dielectric-dependent PBE0, 6 runs (125 atoms): 141 to 354 s each on 16 vCPUs (AMD EPYC, Intel Xeon).", "melt and quench of the film with PET-MAD, 16 runs (157 atoms): 1,715 to 5,771 s each on 4 vCPUs (AMD EPYC).", "relaxation of the sheet on the film with PET-MAD and D3, 16 runs (193 atoms): 701 to 1,358 s each on 4 vCPUs (AMD EPYC).", "r²SCAN+rVV10 relaxation of the stack in our DFT code, 16 runs (193 atoms): 76 to 397 s each on 16 vCPUs (AMD EPYC, Intel Xeon)."]}